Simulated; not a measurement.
{"formula": "HfTe2", "space_group": "R-3m", "property": "optical response and colour of a metal", "method": {"name": "r²SCAN+rVV10", "program": "dft", "known_error": "In our tests on 21 metals, its reflectance near 633 nm missed the measured one by 4 percentage points in the median, but by 19 to 28 in copper, TiN and AuAl₂, and in an earlier test by 38 in VN."}, "notes": ["The spectrum is that of independent particles, without local fields or spin–orbit coupling. The free electrons' damping isn't calculated, but taken as 0.1 eV. The transitions between bands are smeared by 0.1 eV, and their lifetimes, which would smooth peaks and dips, are left out.", "Local fields would change ε most for light polarised perpendicular to its layers."], "caution": "Some of these results are doubtful; see the notes after them.", "structure": {"cell": {"a": 3.976, "c": 20.884}, "sites": [["Hf", "3a", 0, 0, 0], ["Te", "6c", 0, 0, 0.2497]], "relaxed_in": "r²SCAN+rVV10", "starting_structure": "a calculated one from the Alexandria database"}, "values": {"unscreened_plasma_energy_of_free_electrons_eV": null, "polarisation_of_plasmon_and_onset": "none, as they are those of the mean ε", "lowest_plasmon_eV": null, "interband_onset_eV": null, "reflectance_percent": {"450 nm": 21, "550 nm": 44, "633 nm": 54, "650 nm": 55}, "permittivity_at_633_nm": {"ε1": -3.5, "ε2": 11}, "dip_in_reflectance": {"wavelength_nm": 440, "reflectance_percent": 20}, "interband_ε2": {"0.5 eV": 0.03, "0.75 eV": 0.04, "1 eV": 4.1, "1.25 eV": 9.9, "1.5 eV": 30, "2 eV": 9.9, "3 eV": 3.8, "5 eV": 9.5}, "plasmonic_quality_−ε1/ε2_at_633_nm": 0.32, "colour_CIELAB": {"L*": 72, "a*": 3, "b*": 30, "C*": 30}, "sunlight_absorbed_by_an_opaque_piece_percent": 58, "daylight_through_a_10_nm_film_percent": 48, "width_of_hyperbolic_range_eV": 0.04, "absorption_of_a_small_sphere_in_water_um2_per_um3": {"400 to 700 nm": 20, "700 to 1350 nm": 2.1}, "mean_interband_ε2_from_800_to_2500_nm": 7.8}, "ground_state": {"method": "r²SCAN+rVV10", "program": "dft", "energy_above_hull_meV_per_atom": 12, "magnetic_order": "none"}, "notes_on_the_results": {"notes": ["A reflectance is a flat surface's at normal incidence, and the colour is that of its mirror reflection in daylight. They and ε are means over polarisations. The film is free-standing, and the sunlight is AM1.5G. The sphere is far smaller than the wavelength, and a value for a range is a mean over photon energy. The dip is the lowest clear local minimum from 390 to 750 nm, and its place is only rough.", "The crystal is so anisotropic that the film is calculated from the whole tensor of ε, and not from its mean. The film's value is the daylight that passes through flat grains which are much wider than the wavelength, averaged over all their orientations, for unpolarised light that falls face on. A single crystal 10 nm thick would pass 44 to 52%, depending on its orientation. A film whose grains are far smaller than its thickness would pass 49%, by Bruggeman's effective medium. We haven't tested either model of the grains against a measured film, and grains of a size between them can give a value outside both.", "In this method it is a semimetal, whose few free carriers depend on how the Fermi level is smeared. Their plasma energy comes out about 1.4 eV (1.7 across c and 0.6 along c), which is too rough to count as a value, and the plasmon gets none either.", "Up to 8 eV, the mean ε₂ of the transitions between bands has local peaks of 33 at 1.6 eV and 11 at 4.6 eV. It is already over 1 at 0.3 eV, the lowest energy that is looked at, so no onset is given. But it falls under 1 higher up. Counting only energies below 5 eV, it stays there longest from 0.32 eV, and that stretch ends at 0.89 eV.", "At 633 nm, by axis, ε is −9.9 + 13i across c and 9.3 + 6.8i along c. Depending on the polarisation, it reflects 66% across c and 32% along c, a contrast of 34 points.", "Between 0.5 and 5 eV, a small sphere of it in water absorbs with its most prominent peak at 2.36 eV, where its cross-section for each volume is 36 μm² per μm³ and ε is −2.1 + 4.6i for the polarisation that absorbs most. The sphere's plasmon needs ε₁ near −3.5 and a small ε₂.", "From 5.60 eV to 6.87 eV, ε₁ is negative for one polarisation and positive for another, and that is the widest of several such stretches. But to count as hyperbolic it has to be larger in size than ε₂ in both, and no such range is 0.05 eV wide. Within that stretch it comes nearest at 6.70 eV, where ε is −1.6 + 6.7i across c and 2.7 + 11i along c.", "The remaining notes are on the crystal's structure and ground state.", "The crystal's relaxation began in space group C2/m with 3 atoms in the primitive cell, and ended within 0.03 Å of the higher symmetry of space group R-3m.", "The crystal lies 12 meV per atom above another structure of this formula, one from the Materials Project in space group P-3m1.", "Spin–orbit coupling takes the ground state's density of states at the Fermi level from 0.15 to 0.20 per eV per atom."]}, "run_times": {"this_property": ["r²SCAN+rVV10 single point with independent-particle optics (3 atoms, 720 k-points, 32 empty bands): 20 min on 4 vCPUs (AMD EPYC)."]}}